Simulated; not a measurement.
{"formula": "In2SnSe3", "space_group": "P2_1/m", "property": "band gap", "method": {"name": "HSE06, without phonons or spin–orbit coupling, but for the values that name the coupling", "program": "dft", "known_error": "In our tests on 27 semiconductors to which it gave under 1 eV, HSE06 missed the measured gap by 0.2 eV on average."}, "notes": ["HSE06's band edges were sought on its k-mesh, at points where the ground state's bands lie at or near their edges, and where its own levels pointed to a narrower gap. So a place that symmetry doesn't fix is usually taken from those bands, and is only rough.", "The change that spin–orbit coupling makes to the gap is from HSE06 made self-consistent with it.", "Coordinates of k are in the reciprocal axes of the conventional cell."], "structure": {"cell": {"a": 6.539, "b": 4.17, "c": 12.653, "beta": 95.7}, "sites": [["In", "2e", 0.0118, 0.25, 0.3613], ["In", "2e", 0.0562, 0.25, 0.1235], ["Sn", "2e", 0.4267, 0.25, 0.6635], ["Se", "2e", 0.1787, 0.25, 0.917], ["Se", "2e", 0.4381, 0.25, 0.2037], ["Se", "2e", 0.755, 0.25, 0.5395]], "relaxed_in": "r²SCAN+rVV10", "starting_structure": "a calculated one from the Alexandria database"}, "values": {"band_gap_eV": 0.81, "gap_type": "indirect", "valence_top_at": "near k = (0.27, 0, 0.06)", "conduction_bottom_at": "near k = (0.44, 0, −0.51)", "least_direct_gap_eV": 0.9, "least_direct_gap_at": "near k = (0.42, 0, −0.44)", "band_gap_with_spin_orbit_eV": 0.79, "least_direct_gap_with_spin_orbit_eV": 0.88}, "ground_state": {"method": "r²SCAN+rVV10", "program": "dft", "energy_above_hull_meV_per_atom": 121, "band_gap_eV": 0.55, "band_gap_with_spin_orbit_eV": 0.53, "magnetic_order": "none"}, "notes_on_the_results": {"notes": ["At their nearest, the two edges' k-points lie 0.29 Å⁻¹ apart."]}, "run_times": {"this_property": ["HSE06 single point with band energies (12 atoms, 48 k-points, bands at 6 k-points): 27 s on 32 vCPUs (AMD EPYC).", "HSE06 single point with band energies (12 atoms, 12 k-points, bands at 4 k-points): 16 s on 16 vCPUs (AMD EPYC).", "HSE06+SOC single point with band energies (12 atoms, 12 k-points, bands at 4 k-points): 61 s on 32 vCPUs (AMD EPYC).", "Together these used 51 vCPU-minutes."]}}